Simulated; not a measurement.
{"formula": "Zn8TeSe7", "space_group": "F-43m", "property": "thermal expansion", "method": {"name": "the quasi-harmonic approximation to first order (Grüneisen's relation), by finite displacements in r²SCAN", "program": "The DFT code for the forces and stresses, with our own scripts for the phonons and their sums", "known_error": "In our test of r²SCAN on 31 insulators without moments, mostly simple and all bonded in three dimensions, the mean coefficient near 300 K was typically 9% from the measured one, and nine in ten were within 20%."}, "notes": ["The phonons are frozen waves at 3 special wavevectors, in supercells of up to 64 atoms, with the crystal pulled and pushed by up to 0.8%.", "The modes and the stiffness are kept as at 0 K, so above 300 K a real crystal's coefficient usually rises further than these do.", "The full quasi-harmonic approximation, which lets the crystal soften as it swells and here, as a simplification, takes each frequency as a straight line in the strain, tends to overshoot in insulators.", "The listed modes are at the volume of 0 K, and their Grüneisen parameters are for pressure from all sides. A single mode's is less sure than a group's, above all at a low frequency.", "Left out are defects, melting and other changes of phase, and any anharmonicity beyond the modes' shift with strain.", "A mean coefficient is over the directions, and at one temperature unless a range is named. The bulk moduli are Reuss's bound. Those at 0 and 300 K are the static lattice's at those temperatures' volumes, so they have only the softening that comes from swelling. The modes are grouped by frequency, and their Grüneisen parameters are weighted by heat capacity. Those, the thermal pressures and any compliances are at the volume of 0 K with zero-point motion, and the mean coefficient is the thermal pressure over three times the modulus there.", "Wavevectors q are in the reciprocal axes of the conventional cell.", "The values leave out spin–orbit coupling.", "The remaining notes are on the crystal's structure and ground state.", "The gap in r²SCAN is typically 20 to 30% too narrow, by our tests.", "With spin–orbit coupling a gap in r²SCAN is usually too narrow, so it needn't be nearer the real one than the gap without."], "structure": {"cell": {"a": 11.449}, "sites": [["Zn", "16e", 0.1299, 0.1299, 0.1299], ["Zn", "16e", 0.6247, 0.6247, 0.6247], ["Te", "4a", 0, 0, 0], ["Se", "4b", 0.5, 0.5, 0.5], ["Se", "24g", 0.5005, 0.25, 0.25]], "relaxed_in": "r²SCAN", "starting_structure": "an ordered model of a disordered alloy, made by putting other elements into a structure from the Materials Project or the Crystallography Open Database and relaxing it with the learned potential PET-OMat"}, "values": {"mean_linear_expansion_at_300_K_1e-6_per_K": 8.3, "mean_linear_expansion_by_temperature_1e-6_per_K": {"100 K": 4.5, "200 K": 7.5, "300 K": 8.3, "400 K": 8.6, "500 K": 8.7, "700 K": 8.9, "1000 K": 8.9, "1300 K": 8.9}, "mean_linear_expansion_from_300_to_1000_K_1e-6_per_K": 8.8, "fully_quasi_harmonic_expansion_at_300_K_1e-6_per_K": 8.6, "mean_gruneisen_parameter_at_300_K": 0.92, "mean_frequency_by_third_of_the_modes_cm-1": {"lowest": 68, "middle": 168, "highest": 211}, "gruneisen_parameter_by_third_of_the_modes": {"lowest": -0.3, "middle": 1.4, "highest": 1.7}, "part_of_mean_expansion_by_third_of_the_modes_1e-6_per_K": {"lowest": -0.9, "middle": 4.3, "highest": 4.9}, "thermal_pressure_at_300_K_MPa_per_K": 1.5, "zero_point_swelling_percent_of_volume": 0.4, "volume_at_300_K_Å3_per_atom": 23.66, "density_at_300_K_g_per_cm3": 5.28, "static_bulk_modulus_GPa": 63, "bulk_modulus_at_0_K_GPa": 62, "bulk_modulus_at_300_K_GPa": 61, "heat_capacity_at_constant_pressure_at_300_K_J_per_K_mol_atoms": 23.9, "specific_heat_at_300_K_J_per_g_K": 0.318, "calculated_wavevectors": [{"at": "q = (1/2, 0, 0)", "percent_of_zone": 25.0, "modes_as_cm-1_and_gruneisen_parameter": [[37, 0.1], [37, 0.1], [56, -1.0], [56, -1.0], [58, 1.3], [58, -1.0], [59, -0.8], [68, -0.3], [69, -0.7], [69, -0.7], [70, -0.3], [70, -0.3], [71, -0.2], [77, -0.4], [77, -0.4], [82, -0.5], [82, -0.5], [150, 0.9], [151, 0.9], [151, 0.9], [155, 1.1], [158, 1.1], [178, 1.41], [178, 1.41], [183, 1.33], [187, 1.22], [194, 1.94], [194, 1.94], [194, 2.16], [195, 2.08], [195, 2.08], [198, 1.89], [200, 1.99], [201, 1.68], [201, 1.68], [201, 1.82], [203, 1.8], [206, 1.94], [206, 1.94], [208, 1.72], [208, 1.72], [211, 1.93], [212, 1.5], [213, 1.61], [217, 1.72], [217, 1.72], [218, 1.29], [240, 1.16]]}, {"at": "q = (1/2, 1/2, 0)", "percent_of_zone": 50.0, "modes_as_cm-1_and_gruneisen_parameter": [[36, -0.5], [52, 0.2], [55, -0.9], [58, -0.7], [63, -0.2], [64, -0.1], [68, -0.5], [68, -0.6], [70, -0.9], [73, -0.4], [74, -0.4], [78, -0.2], [79, -0.4], [84, 0.3], [86, 0.7], [86, 0.0], [92, 0.0], [132, 1.0], [135, 1.1], [152, 1.2], [153, 1.2], [154, 1.1], [158, 1.0], [172, 1.22], [183, 1.45], [191, 1.73], [192, 1.74], [193, 1.97], [194, 2.15], [195, 1.98], [196, 2.05], [197, 1.88], [199, 1.88], [199, 1.79], [201, 1.65], [203, 1.89], [204, 1.87], [205, 1.76], [206, 1.81], [209, 1.75], [210, 1.84], [211, 1.9], [214, 1.47], [217, 1.7], [219, 1.69], [221, 1.37], [221, 1.4], [235, 1.2]]}, {"at": "W", "percent_of_zone": 25.0, "modes_as_cm-1_and_gruneisen_parameter": [[57, -0.4], [57, -0.4], [60, -0.3], [60, -0.2], [69, -0.1], [70, -0.2], [70, 0.0], [71, 0.0], [74, -0.2], [74, -0.3], [74, -0.3], [75, -0.3], [88, 0.0], [93, 0.0], [93, 0.1], [95, 0.0], [118, 1.1], [118, 1.2], [118, 1.1], [123, 1.2], [155, 1.2], [156, 1.2], [157, 1.2], [160, 1.1], [186, 1.58], [186, 1.51], [188, 1.64], [190, 1.65], [194, 2.17], [194, 2.06], [195, 2.04], [196, 1.99], [198, 1.82], [200, 1.99], [200, 1.77], [201, 1.91], [202, 1.89], [204, 1.73], [206, 1.87], [210, 1.91], [213, 1.86], [213, 1.88], [220, 1.68], [220, 1.7], [224, 1.34], [225, 1.33], [227, 1.31], [230, 1.21]]}]}, "ground_state": {"method": "r²SCAN", "program": "dft", "energy_above_hull_meV_per_atom": 13, "magnetic_order": "none"}, "notes_on_the_results": {"notes": ["As a check, a set that samples the zone more coarsely (2 special wavevectors, in supercells of up to 32 atoms) gives a mean coefficient of 8.3 × 10⁻⁶/K and a mean Grüneisen parameter of 0.92. Both sets were chosen by the learned potentials PET-OMAD and PET-MAD, which give 7.1 and 9.3 × 10⁻⁶/K for the mean coefficient, on structures that the potentials relaxed and DFT didn't.", "In the coarser set of wavevectors, the Grüneisen parameters of the groups of modes differ by up to 0.08, and their mean frequencies by up to 4%.", "Modes with a negative Grüneisen parameter cancel 12% of what the rest adds to the mean coefficient. In the coarser set that share is 13%.", "In DFT the crystal has no imaginary mode at the wavevectors that were calculated for these numbers, near the volume that zero-point motion gives it. It is stable throughout the zone in the learned potentials PET-OMAD, PET-MAD and PET-OMat, on structures that the potentials relaxed and DFT didn't.", "A separate calculation of its harmonic spectrum, by frozen waves, found no imaginary mode at its own wavevectors."]}, "run_times": {"this_property": ["The learned potential PET-OMAD, relaxation, and quasi-harmonic phonons in supercells (16-atom unit cell): 69 s on 4 vCPUs (AMD EPYC).", "The learned potential PET-MAD, relaxation, and quasi-harmonic phonons in supercells (16-atom unit cell): 71 s on 4 vCPUs (AMD EPYC).", "The learned potential PET-OMat, relaxation, and quasi-harmonic phonons in supercells (16-atom unit cell): 84 s on 4 vCPUs (AMD EPYC).", "r²SCAN single point, 12 runs (16 atoms, 4×4×4 k-mesh): 16 to 19 s each on 4 vCPUs (AMD EPYC), summing to 3.5 min.", "r²SCAN single point, 98 runs: from 30 s (32 atoms, 32 k-points) to 2.6 min (64 atoms, 3×3×3 k-mesh) on 16 vCPUs (AMD EPYC), summing to 2.0 h.", "Together these used 32 vCPU-hours."]}}